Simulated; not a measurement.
{"formula": "LaFe3Si2", "space_group": "P6_3/mmc", "property": "relaxed structure and formation energy", "method": {"name": "r²SCAN", "program": "dft", "known_error": "On magnetic metals in our tests, it missed measured formation enthalpies by 0.08 eV per atom and volumes by 2% on average. Its competing phases and elements may have used any of our builds. Put on one zero, their energies agreed within 0.13 meV per atom in nine of ten, but about one magnetic run in fifty ended in another state."}, "notes": ["A learned potential took the relaxation's first steps, and DFT finished it. No distortion of lower symmetry was looked for, except any that an order of spins or orbitals brings, so the crystal may be unstable against one.", "The hull is built from a list of measured and predicted phases of these elements, in the same method. Most of those were relaxed by a learned potential and then loosely by DFT, which in a few left the potential's cell as it was.", "In our tests the cohesive energies of 22 transition metals missed by 0.4 eV per atom on average, and a compound carries its elements' errors in proportion.", "The states at the Fermi level are averaged over about 0.1 eV.", "A label such as Fe1 counts that element's sites, in the structure's order.", "The formation energy is relative to double hcp La, ferromagnetic bcc Fe and diamond Si.", "r²SCAN puts the magnetic metals Cr, Fe and Co too low in energy beside many of their compounds, so one that has been made can seem unstable, most of all where that element is among its competing phases. In our tests, the formation energies of CoSb, Co₂P, Zr₂Co, HfCo₂, FeGe, FeSi and Cr₃Si lay about 0.1 to 0.2 eV per atom above measured ones, but those of Pt's alloys with Cr or Fe (CrPt₃, FePt, FePt₃ and Fe₃Pt) lay about as far below.", "r²SCAN can give a metal moments that are too large, or that the real one lacks, and can choose the wrong order."], "values": {"formation_energy_eV_per_atom": -0.456, "energy_above_hull_meV_per_atom": 0, "cohesive_energy_eV_per_atom": 5.0, "band_gap_eV": 0.0, "states_at_fermi_level_per_eV_per_atom": 0.51, "unenhanced_sommerfeld_coefficient_mJ_per_K2_per_mol_of_atoms": 1.19, "density_g_per_cm3": 6.14, "volume_Å3_per_atom": 16.34, "magnetic_order": "ferromagnetic", "kind_of_order_is_decided_in_this_method": true, "net_moment_μB_per_formula_unit": 6.19, "dimensions_of_bonding": 3, "is_polar": false, "nearest_neighbours_Å": {"Fe–Si": 2.35, "Fe–Fe": 2.49, "La–Si": 3.14}, "neighbours": {"La": "6 Si at 3.14 Å, 8 Fe (6 at 3.48 and 2 at 3.55 Å) and 6 La at 3.99 Å", "Fe1": "6 Fe at 2.49 Å and 6 Si at 2.71 Å", "Fe2": "4 Si (1 at 2.35 and 3 at 2.36 Å), 3 Fe at 2.49 Å and 3 La at 3.48 Å [3 more Fe at 2.97 Å]", "Si": "7 Fe (1 at 2.35, 3 at 2.36 and 3 at 2.71 Å) and 3 La at 3.14 Å"}, "shortest_distances_of_other_pairs_Å": {"Si–Si": 3.65}, "lowest_mixture_of_other_formulas": [{"formula": "Fe3Si", "space_group": "Pm-3n", "share_of_atoms": 0.667, "formation_energy_eV_per_atom": -0.217, "structure_is_from": "our own calculations"}, {"formula": "LaSi", "space_group": "Cmcm", "share_of_atoms": 0.333, "formation_energy_eV_per_atom": -0.809, "structure_is_from": "the Materials Project"}], "energy_above_that_mixture_meV_per_atom": -41}, "structure": {"cell": {"a": 3.994, "c": 14.191}, "sites": [["La", "2b", 0, 0, 0.25], ["Fe", "2a", 0, 0, 0], ["Fe", "4f", "1/3", "2/3", 0.0659], ["Si", "4f", "1/3", "2/3", 0.5998]], "relaxed_in": "r²SCAN", "before_relaxation": {"source": "a calculated one from the Alexandria database", "space_group": "P6_3/mmc", "cell": {"a": 3.987, "c": 13.899}, "sites": [["La", "2b", 0, 0, 0.25], ["Fe", "2a", 0, 0, 0], ["Fe", "4f", "1/3", "2/3", 0.0637], ["Si", "4f", "1/3", "2/3", 0.6024]]}}, "notes_on_the_results": {"notes": ["The Fe₃Si in the mixture lies 15 meV per atom below a measured form, which is in space group Fm-3m (COD 9015475).", "Learned potentials relaxed some other structures of this formula and put them higher, and DFT didn't calculate them. The nearest is in space group P6/mmm, and is estimated to lie about 120 meV per atom higher.", "The relaxed crystal is itself among the listed phases, one from Alexandria."]}, "run_times": {"relaxation_and_ground_state": ["The learned potential PET-OMat, first guess at the structure, which DFT may not use (12 atoms): 7 s on 4 vCPUs (AMD EPYC).", "r²SCAN single point, 10 runs (12 atoms): from 11 s (300 k-points, light settings) to 29 s (300 k-points, spin-polarised, light settings) on 4 vCPUs (AMD EPYC), summing to 3.7 min.", "r²SCAN single point, 14 runs (spin-polarised): from 6 s (12 atoms, 300 k-points, light settings) to 37 s (48 atoms, 108 k-points, light settings) on 16 vCPUs (AMD EPYC), summing to 3.7 min.", "r²SCAN relaxation, 4 runs (spin-polarised, 6 steps): from 16 s (12 atoms, 300 k-points) to 66 s (48 atoms, 48 k-points) on 16 vCPUs (AMD EPYC), summing to 2.5 min.", "r²SCAN single point with band energies (12 atoms, 588 k-points, bands at 123 k-points, spin-polarised): 22 s on 16 vCPUs (AMD EPYC).", "Together these used 2.0 vCPU-hours."]}}